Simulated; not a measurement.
{"reaction": "[MoOF₃(H₂O)₂] + e⁻ ⇌ [MoF₃(OH)₂(H₂O)]⁻", "what": "Reduction of Mo(V) with 3 × fluoride, at a net charge of 0, to Mo(IV), with no proton", "ligand": {"name": "fluoride", "as_a_neutral_molecule": "HF", "SMILES_without_its_movable_protons,_and_with_its_donors_numbered": "[F-:1]"}, "about": "An equilibrium in water at 25 °C and infinite dilution, of the sort that decides what wet etches, cleans and polishes dissolve and keep in solution. A complex here has one central atom, and is given in its lowest form found, with whatever number of bound waters that has. Ions and ligands are crossed to fill series, so many of these species would really precipitate, polymerise or react further, or form too slowly to be seen, and none of that is considered.", "series": ["Reduction of M(V) with 3 × fluoride, at a net charge of 0, to M(IV), with no proton", "Reduction of Mo(V) with 3 × L, at a net charge of 0, to Mo(IV), with no proton", "Reduction of Mo(V) with n × fluoride, at a net charge of 0, to Mo(IV), with no proton", "Reduction of Mo(V) with 3 × fluoride, at a net charge of q, to Mo(IV), with no proton"], "method": {"solvent": "There are two models of the water, both inside a continuum. The fuller one gives each solute 12 explicit outer waters, beyond any that are bound to its centre. The other has no outer waters. The continuum has no hydrogen bonds, and hydrates small or highly charged ions too weakly, so without outer waters a reaction that neutralises charge is often too favourable by many powers of ten.", "structures": "The learned potential OrbMol-v2, with a cheap continuum and corrections from DFT, searched the number of bound waters, the donors, the protons' places, the shape and the conformation. The lowest forms were then relaxed in B3LYP-D4 by PySCF, in C-PCM water with SMD's radii, with def2-SVP on H to F, def2-TZVP on heavier atoms (less the main groups' f functions), and diffuse functions on N, chalcogens and halogens. They were ranked by their free energy in ωB97M-V, the main method, less 8 kJ/mol for each bound water, which is our estimate of its gain from outer waters. The lowest was given outer waters, as were any close second and any likely form with one or two more bound waters, which may last only among outer ones. The lowest of those was then taken, by that method and the potential's vibrations, or by DFT's own where those were in doubt. It's used in every method. The model with no outer waters uses the form from which that cluster was begun, which needn't be its own lowest. Except under its clusters, a species is described below as it is with no outer waters.", "outer_waters": "The learned potential searched about 250 arrangements of the outer waters on that form, and B3LYP-D4 relaxed the whole of the likeliest cluster in which the solute keeps its protons and ligands. Its vibrations are from one-sided differences of DFT's forces, less the potential's estimate of their anharmonic error. A solute X has the chemical potential of X(H₂O)₁₂, less that of (H₂O)₁₂ at a twelfth of the liquid's concentration. One minimum so stands for the liquid's many arrangements. Bound waters may come off as it relaxes, which leaves more than 12 outer ones, and those further ones are subtracted at water's own chemical potential. The solute's conformation isn't searched again among the waters, so it may keep an inner hydrogen bond that they would really open. A free ligand, or an ion with only water's ligands, usually has the mean of two or three independent searches. Any CCSD(T) value with outer waters is ωB97M-V's, plus what CCSD(T) changes in the reaction without them, in which each proton is for this counted as H₃O⁺ less H₂O. There is none if a species has another form among the waters.", "free_energies": "All methods share the terms for nuclear motion: a rigid rotor with B3LYP-D4's unscaled harmonic vibrations, from differences of its forces, with Grimme's free-rotor entropy for modes under about 100 cm⁻¹. Small imaginary wavenumbers, which waters' nearly free turns often give, count as real. The terms include the spin's multiplicity and the symmetry number, which for a complex and its clusters is that of its donors on the nearest ideal polyhedron, halved if it's chiral and its ligand isn't. A linear complex has the whole molecule's, if that is larger. Other forms, conformers and orbital degeneracy aren't counted. Solutes are at 1 mol/L, and water is the pure liquid.", "stand_ins": "So it searched again, with a closed-shell element standing in for the centre, for the outer waters of [MoOF₃(H₂O)₂], and for the forms and outer waters of [MoF₃(OH)₂(H₂O)]⁻. DFT relaxed both results with the real element, and the second was taken if it was clearly lower or a new form.", "energies": "Final energies are single points by PySCF, in the def2-TZVPD basis with density fitting, in SMD's continuum of water at 25 °C, with SMD18's radii for Br and I and at least 2 Å for each metal. Elements past Kr have def2's scalar-relativistic core potentials, and there is no other relativity, no spin–orbit coupling and no counterpoise correction. The second continuum is C-PCM, with 1.2 times the van der Waals radii (1.32 Å for H, and at least 2.4 Å for metals) and no surface tensions. The values in a vacuum are on the same structures. There most ions with two or more negative charges don't bind their last electrons, which only the basis holds in. Open shells are unrestricted. Several fillings of the centre's open shell were tried where its levels lie close.", "water": "With outer waters, a water molecule's chemical potential is the step from (H₂O)₁₂ to (H₂O)₁₃, by the means of about 16 searches of each. Without them, it's that of one molecule in the continuum, at 55.34 mol/L.", "protons": "With outer waters, the proton's chemical potential is calculated, as the step from (H₂O)₁₂ to H⁺(H₂O)₁₂. Without them it isn't calculated: its hydration free energy is −1112.5 kJ/mol, which Tissandier and colleagues derived from measurements (as given by Kelly, Cramer and Truhlar, J. Phys. Chem. B 111, 408).", "electrons": "The electron is at the standard hydrogen electrode, with H₂ gas at 1 bar calculated in the same method.", "properties": "Charges, spins and Wiberg's bond orders are of ωB97M-V's orbitals in SMD, in intrinsic atomic orbitals that are built on the free atoms' Hartree–Fock orbitals. The frontier levels are that calculation's too, where the lowest empty one is often a diffuse state, and the dipole is about the centre of mass.", "tests": "Of 464 species that were searched again with twice the starts, 13 came out over 14 kJ/mol lower with outer waters, which is 2.5 powers of ten in a constant, and 13 as much higher. The largest fall was 25 kJ/mol. Of 925 searches of outer waters on ions that had several, 1 ended over 25 kJ/mol above their middle one, or the lower of two. Such a stray is left out, but wouldn't be noticed in a complex with a ligand, which nearly always has only one. In 189 reactions with no outer waters, ωB97M-V/def2-QZVPPD was 2.9 kJ/mol from the main method on average (4.2% of their free energies' mean size). In 189 reactions with no outer waters, ωB97M-V by Psi4 was 0.9 kJ/mol from the main method on average (1.3% of their free energies' mean size).", "runs": "The runs below include those on rival forms, whose warnings needn't apply to the forms that are used."}, "results": [{"model": "with 12 outer waters", "equation": "[MoOF₃(H₂O)₂] + e⁻ ⇌ [MoF₃(OH)₂(H₂O)]⁻", "known_error": "Against 76 potentials that were measured, or follow from measured constants, ωB97M-V's values with 12 outer waters were 0.20 V off on average (34% of their mean size), with a mean error of +0.12. The other methods' average misses were: PBE0-D3(BJ) 0.19, r²SCAN-D4 0.31, CCSD(T) 0.08 (on 12). Between like-charged cases that differ only in the ion or the ligand, the 104 changes were off by 35% of their measured mean size, and 96% of the 83 of 0.2 V or more had the right sign. Within one oxidation state, the 46 changes were off by 14% of their measured mean size, and 100% of the 35 of 0.2 V or more had the right sign. The check of ωB97M-V, whose marks were 0.3 V, 50% and 85%, was passed. For the 5 with this case's charges, the mean error was +0.05, with a standard deviation of 0.33. Too few have this ion or this ligand to give an error for those.", "scatter": "Independent searches of one solute's outer waters scatter by about 6 kJ/mol, which here is a standard deviation of about 0.08 in the value.", "standard potential against the hydrogen electrode, in V": {"ωB97M-V": -0.48, "PBE0-D3(BJ)": -0.55, "r²SCAN-D4": -0.78}, "agreement": "The 3 methods agree in sign, and span 0.30, or 63% of ωB97M-V's value. They share the structures and the model of the water, whose errors aren't in that spread."}, {"model": "with no outer waters", "equation": "[MoOF₃(H₂O)₂] + e⁻ ⇌ [MoF₃(OH)₂(H₂O)]⁻", "known_error": "Against 76 potentials that were measured, or follow from measured constants, ωB97M-V's values with no outer waters were 0.47 V off on average (83% of their mean size), with a mean error of +0.43. The other methods' average misses were: PBE0-D3(BJ) 0.36, r²SCAN-D4 0.27, LC-ωPBE-D3(BJ) 0.44, CCSD(T) 0.29 (on 12). Between like-charged cases that differ only in the ion or the ligand, the 104 changes were off by 29% of their measured mean size, and 99% of the 83 of 0.2 V or more had the right sign. Within one oxidation state, the 46 changes were off by 18% of their measured mean size, and 100% of the 35 of 0.2 V or more had the right sign. The check of ωB97M-V, whose marks were 0.3 V, 50% and 85%, was missed. For the 5 with this case's charges, the mean error was +0.32, with a standard deviation of 0.23. Too few have this ion or this ligand to give an error for those.", "standard potential against the hydrogen electrode, in V": {"ωB97M-V": -0.28, "PBE0-D3(BJ)": -0.5, "r²SCAN-D4": -0.7, "LC-ωPBE-D3(BJ)": -0.38}, "agreement": "The 4 methods agree in sign, and span 0.42, or 150% of ωB97M-V's value. They share the structures and the model of the water, whose errors aren't in that spread.", "in_another_continuum": {"ωB97M-V in C-PCM": -0.21}}], "free_energy's_parts_kJ_per_mol, with H₂ as the reductant": {"ωB97M-V energy in a vacuum": 1325.8, "ωB97M-V SMD solvation": -165.7, "the protons' cited hydration": -1112.5, "B3LYP-D4 nuclear motion, with spin and symmetry": -20.9, "total with no outer waters": 26.7, "ωB97M-V change to the model with outer waters": 20.0, "total with 12 outer waters": 46.7}, "species": [{"species": "[MoOF₃(H₂O)₂]", "spin": "doublet", "spins_tried": ["doublet"], "ωB97M-V_⟨S²⟩": 0.756, "coordination_number": 6, "shape": "distorted octahedral", "opposite_each_other": ["F and F", "F and H₂O", "H₂O and O"], "bonds_to_the_centre": [{"donor": "F", "B3LYP-D4_lengths_Å": [1.921, 1.935, 1.936], "ωB97M-V_bond_orders": [0.61, 0.58, 0.58]}, {"donor": "O", "B3LYP-D4_lengths_Å": [1.667], "ωB97M-V_bond_orders": [1.99]}, {"donor": "H₂O", "B3LYP-D4_lengths_Å": [2.148, 2.361], "ωB97M-V_bond_orders": [0.33, 0.18]}], "ωB97M-V_charges_e": {"Mo": 1.93, "F, on average": -0.59, "O": -0.5, "H₂O, on average": 0.17}, "ωB97M-V_spin_on_the_centre": 0.95, "most_positive_proton": {"on": "O", "ωB97M-V_charge_e": 0.452, "B3LYP-D4_bond_length_Å": 0.974}, "ωB97M-V_levels_eV": {"highest filled": -9.216, "lowest empty": -0.089}, "ωB97M-V_dipole_D": 12.85, "ωB97M-V_SMD_solvation_energy_kJ_per_mol": -144.0, "B3LYP-D4_zero_point_energy_kJ_per_mol": 152.6, "symmetry_number": 1, "searched": {"relaxations by the learned potential": 176, "constitutions ranked by DFT": 6, "forms that DFT began to relax": 9}, "other_forms": [{"form": "[MoOF₃(H₂O)]", "spin": "doublet", "shape": "square pyramidal", "donors": {"F": 3, "H₂O": 1, "O": 1}, "free_energy_above_it_with_no_outer_waters_kJ_per_mol": {"ωB97M-V": 12.1, "PBE0-D3(BJ)": 6.1, "r²SCAN-D4": 12.8, "LC-ωPBE-D3(BJ)": 8.2}}], "B3LYP-D4_harmonic_wavenumbers_cm⁻¹": "98 101 113 126 147 168 189 209 220 251 255 266 358 374 445 538 549 576 586 699 1021 1574 1584 3709 3752 3779 3828", "B3LYP-D4_atoms_Å": "Mo 0.000 0.000 0.000; F 0.687 -1.100 -1.417; F 0.500 -1.378 1.264; F -1.194 0.822 -1.282; O 1.205 1.138 0.187; O -1.253 0.823 1.539; O -1.810 -1.513 -0.094; H -1.399 0.303 2.350; H -2.678 -1.172 -0.364; H -1.973 -2.069 0.685; H -2.115 1.198 1.286", "its_clusters_with_outer_waters": [{"hydrogen_bonds_given_to_the_outer_waters": 4, "hydrogen_bonds_taken_from_them": 4, "ωB97M-V_charge_on_them_e": 0.24, "B3LYP-D4_bonds_to_the_centre_Å": {"F": [1.932, 1.955, 1.957], "O": [1.678], "H₂O": [2.074, 2.298]}, "ωB97M-V_chemical_potential_less_that_with_no_outer_waters_kJ_per_mol": -22.6}], "the_first_cluster's_B3LYP-D4_atoms_Å": "Mo 0.000 0.000 0.000; F 1.244 -0.940 -1.141; F 0.755 -0.978 1.516; F -1.071 0.325 -1.606; O 0.744 1.491 0.200; O -1.625 0.442 1.211; O -1.153 -1.982 -0.147; H -1.894 -0.233 1.924; H -2.132 -1.926 -0.344; H -1.095 -2.564 0.659; H -2.487 0.828 0.839; O 0.880 0.405 3.936; H 0.715 1.313 3.588; H 0.866 -0.156 3.136; O -2.418 -1.276 2.986; H -1.998 -2.141 2.762; H -2.082 -1.013 3.882; O -0.617 -3.968 -2.040; H -0.683 -3.192 -1.440; H -0.509 -3.592 -2.926; O -4.805 -1.007 1.714; H -4.039 -1.142 2.325; H -5.596 -1.294 2.193; O -3.789 -1.965 -0.667; H -3.909 -1.213 -1.287; H -4.240 -1.695 0.167; O -2.817 -5.555 1.158; H -3.031 -5.249 0.236; H -3.672 -5.608 1.613; O -1.248 -3.556 2.030; H -0.438 -3.924 2.414; H -1.820 -4.331 1.774; O -1.295 -0.466 5.313; H -0.488 -0.091 4.871; H -1.740 0.293 5.720; O -3.268 -4.607 -1.356; H -2.351 -4.484 -1.690; H -3.563 -3.689 -1.159; O -3.954 1.314 0.436; H -4.017 1.095 -0.521; H -4.448 0.594 0.888; O -3.708 0.363 -2.157; H -3.993 0.636 -3.042; H -2.728 0.413 -2.148; O 0.427 2.895 2.757; H 0.508 2.596 1.833; H -0.502 3.157 2.846"}, {"species": "[MoF₃(OH)₂(H₂O)]⁻", "spin": "triplet", "spins_tried": ["triplet", "singlet"], "ωB97M-V_⟨S²⟩": 2.008, "coordination_number": 6, "shape": "distorted octahedral", "opposite_each_other": ["F and F", "F and OH", "H₂O and OH"], "bonds_to_the_centre": [{"donor": "F", "B3LYP-D4_lengths_Å": [1.975, 2.018, 2.02], "ωB97M-V_bond_orders": [0.53, 0.47, 0.46]}, {"donor": "OH", "B3LYP-D4_lengths_Å": [1.915, 1.937], "ωB97M-V_bond_orders": [0.86, 0.79]}, {"donor": "H₂O", "B3LYP-D4_lengths_Å": [2.304], "ωB97M-V_bond_orders": [0.22]}], "ωB97M-V_charges_e": {"Mo": 1.79, "F, on average": -0.68, "H₂O": 0.14, "OH, on average": -0.45}, "ωB97M-V_spin_on_the_centre": 1.83, "most_positive_proton": {"on": "O", "ωB97M-V_charge_e": 0.433, "B3LYP-D4_bond_length_Å": 0.971}, "ωB97M-V_levels_eV": {"highest filled": -7.915, "lowest empty": 0.496}, "ωB97M-V_dipole_D": 5.6, "ωB97M-V_SMD_solvation_energy_kJ_per_mol": -309.6, "B3LYP-D4_zero_point_energy_kJ_per_mol": 147.6, "symmetry_number": 1, "searched": {"relaxations by the learned potential": 704, "constitutions ranked by DFT": 27, "forms that DFT began to relax": 38}, "other_forms": [{"form": "[MoF₃(OH)₂]⁻", "spin": "triplet", "shape": "trigonal bipyramidal", "donors": {"F": 3, "OH": 2}, "free_energy_above_it_with_no_outer_waters_kJ_per_mol": {"ωB97M-V": 5.9, "PBE0-D3(BJ)": -1.4, "r²SCAN-D4": 5.7, "LC-ωPBE-D3(BJ)": 1.9}}, {"form": "[MoOF₃(H₂O)₂]⁻", "spin": "singlet", "shape": "octahedral", "donors": {"F": 3, "H₂O": 2, "O": 1}, "free_energy_above_it_with_no_outer_waters_kJ_per_mol": {"ωB97M-V": 42.7, "PBE0-D3(BJ)": 64.4, "r²SCAN-D4": 77.1, "LC-ωPBE-D3(BJ)": 64.0}}], "B3LYP-D4_harmonic_wavenumbers_cm⁻¹": "98 121 144 152 158 176 200 211 221 223 284 401 433 449 467 472 504 583 598 640 754 787 1566 3729 3741 3743 3822", "B3LYP-D4_atoms_Å": "Mo 0.000 0.000 0.000; F 1.096 0.594 1.589; F 1.455 0.601 -1.192; F -1.110 -0.575 -1.585; O -0.486 2.199 -0.488; O 0.519 -1.823 0.272; O -1.606 0.223 1.060; H -0.092 2.504 -1.322; H -1.432 2.413 -0.545; H 1.133 -1.963 1.013; H -1.445 0.516 1.973", "its_clusters_with_outer_waters": [{"hydrogen_bonds_given_to_the_outer_waters": 4, "hydrogen_bonds_taken_from_them": 6, "ωB97M-V_charge_on_them_e": -0.07, "B3LYP-D4_bonds_to_the_centre_Å": {"F": [1.971, 2.044, 2.049], "OH": [1.901, 1.944], "H₂O": [2.255]}, "ωB97M-V_chemical_potential_less_that_with_no_outer_waters_kJ_per_mol": -9.7}], "the_first_cluster's_B3LYP-D4_atoms_Å": "Mo 0.000 0.000 0.000; F 1.468 0.664 1.258; F 1.375 -0.046 -1.412; F -1.385 -0.622 -1.377; O -0.103 2.130 -0.734; O 0.175 -1.799 0.589; O -1.440 0.601 1.159; H 0.706 2.454 -1.225; H -0.890 2.364 -1.302; H 0.615 -1.952 1.463; H -1.209 1.074 1.991; O -0.908 2.141 3.445; H -0.641 2.870 2.832; H -1.716 2.446 3.884; O 1.139 -2.214 3.157; H 0.453 -2.715 3.624; H 1.110 -1.308 3.551; O -4.114 0.830 1.056; H -4.317 1.731 1.348; H -3.123 0.753 1.123; O 2.151 3.030 -1.851; H 2.699 2.843 -1.042; H 2.139 3.996 -1.933; O 1.292 0.449 3.894; H 0.476 0.979 4.002; H 1.480 0.568 2.935; O -3.758 0.593 -1.645; H -4.047 0.713 -0.707; H -2.933 0.060 -1.563; O -1.020 0.528 -3.874; H -1.346 1.411 -3.624; H -1.085 0.029 -3.035; O -5.572 -0.505 -3.397; H -5.311 -0.168 -4.267; H -4.917 -0.113 -2.771; O 2.531 4.499 2.030; H 2.735 5.364 1.642; H 1.578 4.344 1.821; O 3.405 2.378 0.465; H 2.748 1.704 0.748; H 3.196 3.158 1.032; O -0.085 3.846 1.458; H -0.120 3.252 0.669; H -0.666 4.592 1.246; O -2.185 2.695 -2.314; H -2.595 3.571 -2.257; H -2.888 2.038 -2.070"}], "run_times": ["a search by a learned potential (OrbMol-v2, with a cheap continuum), with single points and forces by B3LYP-D4 in C-PCM water in PySCF, 3 runs (11 to 14 atoms): 147 to 211 s each on 8 vCPUs (AMD EPYC).", "relaxation of the likeliest forms by B3LYP-D4 in C-PCM water, in PySCF, 5 runs (11 atoms): 262 to 705 s each on 8 vCPUs (AMD EPYC, Intel Xeon).", "a search by a learned potential (OrbMol-v2, with a cheap continuum), with single points by B3LYP-D4 in C-PCM water in PySCF (3 atoms): 18 s on 8 vCPUs (AMD EPYC).", "relaxation of the likeliest forms by B3LYP-D4 in C-PCM water, in PySCF (3 atoms): 17 s on 4 vCPUs (AMD EPYC).", "vibrations by B3LYP-D4 in C-PCM water, in PySCF, 5 runs (2 to 11 atoms): 5 to 382 s each on 4 vCPUs (AMD EPYC, Intel Xeon).", "def2-TZVPD single points in PySCF, in four functionals in SMD water, and in ωB97M-V also in C-PCM and a vacuum, 18 runs (2 to 11 atoms): 5 to 329 s each on 4 vCPUs (AMD EPYC, Intel Xeon).", "vibrations by B3LYP-D4 in C-PCM water, in PySCF, 2 runs (11 atoms): 107 to 111 s each on 16 vCPUs (AMD EPYC).", "a search of outer waters by a learned potential (OrbMol-v2, with a cheap continuum), 2 runs (47 atoms): 756 to 854 s each on 32 vCPUs (AMD EPYC).", "relaxation with outer waters by B3LYP-D4 in C-PCM water, in PySCF, 4 runs (47 atoms): 899 to 1,403 s each on 16 vCPUs (AMD EPYC, Intel Xeon).", "a search of outer waters by a learned potential (OrbMol-v2, with a cheap continuum), with a closed-shell stand-in for the centre, 2 runs (47 atoms): 1,109 to 1,522 s each on 32 vCPUs (AMD EPYC).", "vibrations with outer waters by B3LYP-D4 in C-PCM water, in PySCF, 4 runs (47 atoms): 1,671 to 2,251 s each on 32 vCPUs (AMD EPYC, Intel Xeon).", "def2-TZVPD single points in PySCF, in three functionals in SMD water, 2 runs (47 atoms): 1,016 to 1,291 s each on 16 vCPUs (AMD EPYC, Intel Xeon).", "a search by a learned potential (OrbMol-v2, with a cheap continuum and a closed-shell stand-in for the centre), with single points and forces by B3LYP-D4 in C-PCM water in PySCF, 2 runs (11 atoms): 149 to 211 s each on 8 vCPUs (AMD EPYC).", "relaxation by B3LYP-D4 in C-PCM water, in PySCF (2 atoms): 17 s on 4 vCPUs (AMD EPYC)."]}